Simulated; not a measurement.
{"formula": "Al2O3", "space_group": "Pbcn", "property": "point defect", "of": {"defect": "interstitial Al"}, "method": {"name": "r²SCAN supercell at one k-point, searched from several starting structures in PBEsol, corrected for its size, and set against HSE06's band edges", "program": "VASP 6.6.1, with our DFT code for the band edges and the permittivity, and pydefect 0.10.1 for the correction", "known_error": "This sort of defect wasn't checked systematically, but donors' levels deeper than 0.1 eV were 0.4 eV from measured ones on average, and anion vacancies' 0.6 eV; formation energies were 0.5 eV off for Schottky and Frenkel pairs, nearly all in halides, and a like calculation of neutral oxygen vacancies was 0.8 eV off."}, "notes": ["Charges from +3 to +1 were calculated, in a supercell of 80 atoms whose images lie 9.6 Å apart. There, at one mean-value k-point, away from Γ, VASP relaxed ten defect structures with PBEsol, and then, with r²SCAN, the best at each charge that the defect held. A relaxation stops, often at its first step in the second functional, once it is predicted to gain under 4 meV more in the first or 8 meV in the second, and that gain is counted. One that runs out of steps may have up to 50 meV left. The size correction (after Kumagai and Oba) uses a static permittivity of 9.9 to 13.8 by axis.", "The remaining notes are on the crystal's structure and ground state.", "The gap in r²SCAN is typically 20 to 30% too narrow, by our tests."], "caution": "Some of these results are doubtful; see the notes after them.", "values": {"host_band_gap_eV": 7.49, "stable_charges": [3, 2, 1, 0], "further_charges_may_be_stable": true, "transition_levels": [{"charges": "+3/+2", "above_valence_band_eV": 4.77, "below_conduction_band_eV": 2.72}, {"charges": "+2/+1", "above_valence_band_eV": 5.7, "below_conduction_band_eV": 1.79}, {"charges": "+1/0", "above_valence_band_eV": 7.45, "below_conduction_band_eV": 0.04, "kind": "shallow donor"}], "formation_energy_with_fermi_level_at_valence_band_top_eV": {"+3": -6.7, "+2": -1.94, "+1": 3.77, "0": 11.22}, "formation_energy_with_fermi_level_in_mid_gap_eV": 4.53, "growth_for_these_energies": {"favours_the_defect": "most", "chemical_potentials_from_elements_at_0_K_eV": {"Al": 0.0}, "in_equilibrium_with": ["elemental Al"]}, "opposite_growth": {"chemical_potentials_from_elements_at_0_K_eV": {"Al": -6.37}, "in_equilibrium_with": ["O₂ gas at 1000 K and 1 bar"], "adds_to_formation_energy_eV": 6.37}, "unpaired_electrons": {"+3": 0, "+2": 1, "+1": 0}, "capture_of_a_carrier": {"charge_before": 2, "captures": "hole", "zero_phonon_line_eV": 4.77, "relaxation_energy_eV": 2.1, "mean_phonon_energy_meV": 67, "huang_rhys_factor": 31.2, "classical_barrier_to_nonradiative_capture_eV": 0.85, "emission_peak_if_radiative_eV": 2.67, "emission_width_at_300_K_eV": 0.95}}, "structure": {"cell": {"a": 7.018, "b": 4.798, "c": 4.939}, "sites": [["Al", "8d", 0.1093, 0.2479, 0.031], ["O", "4c", 0, 0.9501, 0.25], ["O", "8d", 0.1541, 0.393, 0.3981]], "relaxed_in": "r²SCAN", "starting_structure": "a calculated one from the Materials Project"}, "ground_state": {"method": "r²SCAN", "program": "our DFT code", "energy_above_hull_meV_per_atom": 101, "magnetic_order": "none"}, "notes_on_the_results": {"notes": ["Aligned by the mean electrostatic potential, HSE06's valence-band top lies 0.89 eV below r²SCAN's, and its conduction-band bottom 0.02 eV above r²SCAN's, whose gap is 6.57 eV with the supercell's settings. Unless it is said below, a deep level stays put while those edges move, so its depth changes by that edge's shift.", "The level (+1/0) is shallow: no supercell had that charge, and a hydrogen-like model with a calculated band mass of 0.38 free-electron masses binds it by roughly 0.039 eV.", "At a charge of +3, it has 5 O at 1.68 to 1.90 Å, and 2 Al atoms have moved 0.8 to 1.0 Å away from it. At a charge of +2, with one unpaired electron and 60% of the atoms' spin on two Al and one O, it has 5 O at 1.72 to 2.03 Å, and one Al atom has moved 1.1 Å away from it. At a charge of +1, it has 3 O at 1.76 to 1.88 Å, and one Al atom has moved 1.1 Å away from it.", "At a charge of +2 the defect can capture a hole from the valence-band top, which frees 4.77 eV. The atoms then move, by 4.7 amu^½ Å in mass-weighted distance, and give 2.10 eV to phonons, so the emission peaks at 2.67 eV. Of that relaxation, 0.48 eV is the correction for the cell's size, mostly for the ions' polarisation beyond it. The motion and its forces are only those within the cell. By the forces that set off that motion, the phonons' mean energy is 67 meV, and so the Huang–Rhys factor is 31. That makes the band 0.88 eV wide at half its height in the cold, and 0.95 eV at 300 K. The two states' parabolas cross 0.85 eV up, which is the classical barrier to capture without light. Any error in HSE06's gap passes into these energies. Stiff modes rule the phonons' mean energy, so the Huang–Rhys factor is a lower bound. The hole is taken from its band's edge, though by this method it first traps itself in this crystal, by 1.03 eV, which would lower the zero-phonon line by as much. In our tests in GaN, this method's emission peaks were 0.15 to 0.9 eV too low.", "No run was made at a charge of 0, so a deeper state there isn't ruled out. No run was made at a negative charge, since the search stops where PBEsol shows no level of the defect's own for more electrons, so such a state isn't ruled out. No search was made for a distortion that traps its electron on the host's atoms, and one so light is taken to stay free.", "O₂ is taken as no richer than at 1000 K and 1 bar, and all else is at 0 K. With the Fermi level less than 2.23 eV above the valence-band top its energy is below zero, so it would form until it had pushed the Fermi level back.", "The size correction reaches 2.2 eV, so the energy at a charge of +3 is less sure. Each charge's spin was chosen at a k-point that splits degenerate levels, and in PBEsol unless another came close there, so a higher one may be the true one. Only its likeliest places were calculated, so a lower one may have been missed. Only the nearest neighbours are listed, so longer bonds may be left out. HSE06 often makes so wide a gap too narrow, by a few tenths of an eV or, in the widest, by over 2 eV, so levels may lie further from one edge or both than is given, and one just inside the true gap may be missed. The edges' error also passes into the formation energies of charged states, and of those with a shallow or localised carrier.", "The remaining notes are on the crystal's structure and ground state.", "The crystal lies 101 meV per atom above another structure of this formula, a measured one (COD 2300448) in space group R-3c."]}, "run_times": {"this_property": ["Our DFT code, r²SCAN single point (20 atoms, 72 k-points): 9 s on 4 vCPUs (Intel Xeon Platinum 8375C).", "Our DFT code, HSE06 single point (20 atoms, 32 k-points): 9 s on 16 vCPUs (AMD EPYC).", "Our DFT code, r²SCAN single point with band energies (20 atoms, 96 k-points, bands at 4 k-points): 6 s on 16 vCPUs (AMD EPYC).", "Our DFT code, r²SCAN DFPT Γ-point phonons, permittivity and Born charges with their ground state (20 atoms, 72 k-points, further k-points of its own for the field's response): 20 s on 16 vCPUs (AMD EPYC).", "pydefect, finite-size charge corrections, 15 runs: 2 to 3 s each on 4 vCPUs (AMD EPYC), summing to 43 s.", "Its runs, timed or not, include those on the perfect crystal, and any on an element, but not those behind its hull of competing phases."]}}